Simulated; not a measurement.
{"formula": "AlSb", "space_group": "F-43m", "property": "an insulator's band gap by Slater's half-occupation idea, a semilocal stand-in for GW", "method": {"name": "the DFT-1/2 method, starting from the crystal as relaxed in r²SCAN+rVV10", "program": "VASP 6.6.1; Quantum ESPRESSO 7.5 for the free atoms' tabulated potentials", "run_in": "PBEsol-1/2", "in_general": "Ferreira, Marques and Teles's method (2008) adds to PBEsol the change in an atom's potential on losing half an electron, cut off to give the widest gap. It is self-consistent, without spin–orbit coupling. Against Tran and Blaha's measured gaps (2017), ours average 0.3 eV too wide for 32 semiconductors (at worst 1.0), and too narrow for five wide-gap oxides (0.5), seven wide-gap halides (1.0), and copper(I) oxide and halides (0.9). Quantum ESPRESSO's atomic code gives that change in the potential, and VASP the levels. Our own scripts trim the change, add it to the PAW data, choose the shells and radii, and find the band edges.", "caveats": ["Its base functional and its rule for d shells were kept here partly because the alternatives overshot measured gaps further, and this crystal may have been among those compared."]}, "values": {"band_gap_in_PBEsol-1/2_in_eV": 2.33, "excess_of_the_least_direct_gap_over_the_band_gap_in_PBEsol-1/2_in_eV": 0.1}, "structure": {"cell": {"a": 6.159}, "sites": [["Al", "4a", 0, 0, 0], ["Sb", "4c", 0.25, 0.25, 0.25]], "relaxed_in": "r²SCAN+rVV10", "starting_structure": "a measured one from the Crystallography Open Database"}, "notes_on_the_results": {"notes": ["Band gap in PBEsol-1/2, by VASP, on the structure that r²SCAN+rVV10 gave: 2.33 eV, indirect, from Γ to L. The least direct gap is 2.43 eV, at Γ.", "In plain PBEsol, the valence top's projection on the atoms' orbitals is 89% Sb p. Half an electron was taken from Sb 5p.", "The radius was scanned on a coarser k-mesh, where plain PBEsol gives a gap of 1.12 eV. With Sb 5p's potential cut off at 1.91, 2.23 and 2.61 Å, the gap is 2.14, 2.32 and 2.04 eV, so 2.19 Å was taken, at the peak of a curve through those.", "With the correction, the projection is 92% Sb p at the valence top, and 47% Sb s and 42% Al s at the conduction bottom. Only 55% of the bottom projects on the atoms' orbitals, so much of it lies outside their spheres, which those shares don't show.", "Band gap in r²SCAN+rVV10 itself, by our DFT code in the ground state: 1.44 eV, indirect, from Γ to a point near k = (0.89, 0, 0). Here k is in the reciprocal axes of the conventional cell."]}, "run_times": {"this_calculation": ["VASP, PBEsol-1/2 ground state and band-edge search, with the coarser runs that choose the correction (2 atoms, 6×6×6 k-mesh): 34 s on 16 vCPUs (AMD EPYC)."]}}